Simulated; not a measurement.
{"formula": "Ba4ZrRu3O12", "space_group": "R-3m", "property": "vacancy", "of": {"defect": "Zr vacancy", "charge": 0}, "method": {"name": "r²SCAN supercell, relaxed in a fixed cell", "program": "dft", "known_error": "In 25 pure metals the vacancy's energy was 0.3 eV from the measured one on average and up to 1.1 eV off, and five vacancies other than O's in compounds with a gap were 0.2 to 1.1 eV too low; no alloy or metallic compound was checked, and of magnetic compounds only two oxides, whose O vacancies were 0.3 and 0.9 eV too high."}, "notes": ["Only the neutral defect was calculated, though in a crystal with a gap a charged one may cost less.", "The remaining notes are on the crystal's structure and ground state.", "r²SCAN can choose the wrong magnetic order, or give one to a crystal that really has none."], "caution": "Some of these results are doubtful; see the notes after them.", "structure": {"cell": {"a": 5.809, "c": 28.891}, "sites": [["Ba", "6c", 0, 0, 0.129], ["Ba", "6c", 0, 0, 0.2865], ["Zr", "3a", 0, 0, 0], ["Ru", "3b", 0, 0, 0.5], ["Ru", "6c", 0, 0, 0.4127], ["O", "18h", 0.1553, 0.8447, 0.4556], ["O", "18h", 0.1633, 0.8367, 0.6256]], "relaxed_in": "r²SCAN", "starting_structure": "a calculated one from the Materials Project"}, "values": {"formation_energy_with_its_atom_put_in_its_element_eV": null, "element_as": null, "change_of_net_moment_muB": null}, "ground_state": {"method": "r²SCAN", "program": "dft", "energy_above_hull_meV_per_atom": 0, "magnetic_order": "antiferromagnetic", "kind_of_order_is_decided_in_this_method": false}, "notes_on_the_results": {"notes": ["Those differ slightly, which adds to the error of any difference between the runs, and can by itself fail a check.", "Its energy isn't settled. It changes the moments of atoms over 5.8 Å away by up to 0.6 μB, so the supercell has left the crystal's magnetic state. In a supercell of 80 atoms that repeats every 11.6 Å, the calculation gave 9.77 eV for the vacancy, against ω-Zr (space group P6/mmm, lower in r²SCAN than its usual form). The cell's net moment changed by 2.00 μB. A lone vacancy's energy in this crystal may be very different, so nothing here counts as a value. A learned potential (PET-OMat) gave DFT its first guess. Eight further starting structures for DFT had a new bond or two between the vacancy's anions, or one anion moved into the empty site. Those gave no clearly lower form.", "The remaining notes are on the crystal's structure and ground state.", "The magnetic order is undecided, since the states that were compared may fill their orbitals differently.", "Without a U, the gap in r²SCAN of a compound with moments on an open d shell can be several times too narrow.", "The ground state leaves out spin–orbit coupling, which is strong on Ru, and can change or remove the moments, and with them the order and any gap."]}, "run_times": {"this_property": ["The learned potential PET-OMat, relaxations of a supercell with a vacancy (79 atoms, 1 defect position): 44 s on 16 vCPUs (Intel Xeon).", "r²SCAN relaxation in a fixed cell, 8 runs (2×2×2 k-mesh, spin-polarised): from 96 s (79 atoms, 7 steps) to 8.7 min (79 atoms, 25 steps) on 16 vCPUs, summing to 34 min.", "r²SCAN single point, 9 runs (spin-polarised): from 22 s (40 atoms, 16 k-points) to 8.8 min (79 atoms, 48 k-points) on 16 vCPUs (Intel Xeon), summing to 30 min.", "r²SCAN relaxation in a fixed cell (79 atoms, 2×2×2 k-mesh, spin-polarised, 20 steps): 59 min on 16 vCPUs (Intel Xeon).", "r²SCAN relaxation in a fixed cell (79 atoms, 2×2×2 k-mesh, spin-polarised, 23 steps): 4.2 h on 32 vCPUs (Intel Xeon).", "r²SCAN relaxation in a fixed cell, with its SCF unconverged (79 atoms, 2×2×2 k-mesh, spin-polarised, 3 steps): 24 min on 16 vCPUs (Intel Xeon).", "Together these used 175 vCPU-hours.", "Its runs, timed or not, include those on the perfect crystal, but not any shared ones behind its element's energy."]}}